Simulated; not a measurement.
{"formula": "ZnVP2O7", "space_group": "P2_1/c", "property": "surface energy and band edges", "of": {"face": "(1 1 0)", "termination": "O, with O at 0.15 Å and ZnVO5 at 0.38 Å beneath it as cut"}, "method": {"name": "r²SCAN+U (U = 1 eV on V) on a slab, with HSE06 for the band edges that are marked so", "program": "dft", "known_error": "Magnets with a gap are untested, and on ten faces of other crystals ionisation energies were on average 0.8 eV too low in r²SCAN and 0.4 eV off in HSE06, and up to 1.7 and 1.1 too low. No slab in those tests had a U."}, "notes": ["The slab was started in the crystal's magnetic order, and no other was tried at the face.", "The band edges are the crystal's own, and leave out the face's states in the gap.", "The moments are sizes, for each element's outermost atoms, however deep those lie. Each is within a sphere whose radius is about 0.4 of its atom's shortest bond, so a change in that bond at the face changes the value by that alone.", "The cut breaks 8.3 V–O (2.11 to 2.17 Å) and 6.2 Zn–O (2.05 to 2.09 Å) bonds per nm², for the two new faces together.", "With a U, the d or f electrons at a face may have several states, and no other was sought.", "The slab is bare and stoichiometric. A learned potential (PET-OMat) chose its cut and starting positions, from which r²SCAN+U relaxed it, with its middle held. A reconstruction may have been missed.", "The remaining notes are on the crystal's structure and ground state.", "In our tests on oxides, the gap in r²SCAN with a U missed measured ones by 0.5 eV on average, and was about as often too wide as too narrow.", "r²SCAN+U can choose the wrong magnetic order, or give one to a crystal that really has none."], "caution": "The crystal's structure or ground state is in some doubt; see the notes after the results.", "values": {"surface_energy_J_per_m2": 0.82, "ionisation_energy_eV": 4.62, "electron_affinity_eV": 2.26, "ionisation_energy_hse06_eV": 5.2, "electron_affinity_hse06_eV": 1.83, "gap_at_face_eV": 1.86, "empty_surface_states_below_conduction_bottom_eV": 0.49, "tensile_surface_stress_averaged_over_directions_N_per_m": 2.3, "outer_atoms_move_out_from_slab_middle_A": {"O": -0.07}, "moment_within_spheres_of_topmost_atoms_μB": {"V": 2.25}, "their_moment_within_spheres_in_the_crystal_μB": {"V": 2.27}}, "structure": {"cell": {"a": 7.031, "b": 8.447, "c": 9.036, "beta": 113}, "sites": [["Zn", "4e", 0.1949, 0.0562, 0.3122], ["V", "4e", 0.2654, 0.0747, 0.8938], ["P", "4e", 0.0312, 0.7199, 0.9679], ["P", "4e", 0.4359, 0.7305, 0.2533], ["O", "4e", 0.0177, 0.0896, 0.6584], ["O", "4e", 0.0507, 0.6171, 0.402], ["O", "4e", 0.1226, 0.2244, 0.4508], ["O", "4e", 0.2487, 0.666, 0.0965], ["O", "4e", 0.3833, 0.2371, 0.3009], ["O", "4e", 0.3798, 0.612, 0.801], ["O", "4e", 0.4719, 0.6009, 0.3784]], "relaxed_in": "r²SCAN+U (U = 1 eV on V)", "starting_structure": "a calculated one from the Materials Project", "slab": {"atoms": 132, "thickness_A": 15.4, "surface_cell": {"a": 9.04, "b": 10.99, "gamma": 104.5}}}, "ground_state": {"method": "r²SCAN+U", "program": "dft", "energy_above_hull_meV_per_atom": 14, "magnetic_order": "antiferromagnetic"}, "notes_on_the_results": {"notes": ["The remaining notes are on the crystal's structure and ground state.", "Learned potentials relaxed some other structures of this formula and put them higher, and DFT didn't calculate them, so one may still be lower."]}, "run_times": {"this_property": ["The learned potential PET-OMat, first guess at the structure, which DFT may not use (44 atoms): 12 s on 4 vCPUs (Intel Xeon).", "The learned potential PET-OMat, screening and relaxations of candidate slabs, 4 runs: from 2.9 min (at most 96 atoms, 1 face) to 21 min (at most 200 atoms, 9 faces) on 16 vCPUs (AMD EPYC), summing to 38 min.", "r²SCAN+U relaxation in a fixed cell, 5 runs (spin-polarised, cell with vacuum): from 72 s (88 atoms, 4 k-points, 5 steps) to 2.4 min (132 atoms, 4 k-points, 7 steps) on 16 vCPUs (AMD EPYC), summing to 8.5 min.", "r²SCAN+U single point, 10 runs (spin-polarised): from 27 s (44 atoms, 3×3×3 k-mesh) to 3.1 min (88 atoms, 9 k-points, cell with vacuum) on 16 vCPUs, summing to 13 min.", "r²SCAN+U single point with band energies, 3 runs (spin-polarised): from 20 s (44 atoms, 20 k-points, bands at 1 k-point) to 5.0 min (132 atoms, 9 k-points, bands at 17 k-points, cell with vacuum) on 16 vCPUs (AMD EPYC), summing to 9.8 min.", "HSE06 single point, 3 runs (spin-polarised): from 95 s (44 atoms, 20 k-points) to 5.0 min (88 atoms, 4 k-points, cell with vacuum) on 16 vCPUs (AMD EPYC), summing to 9.1 min.", "Together these used 21 vCPU-hours.", "These runs were for 3 cuts of its faces together."]}}